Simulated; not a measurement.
{"film": "amorphous ZnSnO₃", "guest": "Cd", "charge": "+2", "method": "Plane-wave PAW DFT in our DFT code, at Γ, in fixed periodic cells with one added atom of the guest. Many starts were proposed by a learned potential, and r²SCAN found every structure here, with a cutoff of 330 eV, coarse grids and a held total spin. Energies are single points at those structures, with a free spin and the program's search for lower electronic states, in r²SCAN, r²SCAN+rVV10 and PBEsol at 570 eV, and in HSE06 and DD-PBE0 at 510 eV. (The cutoffs are smooth, and the program's warnings quote their upper ends, 10% higher.) Another method may prefer another site, spin or path than r²SCAN's. DD-PBE0 is PBE0 with 1/ε∞ of exact exchange, here 0.24. A full shell with a wide gap was tested for a magnetic state only in r²SCAN. There is no spin–orbit coupling, and no thermal or zero-point term. A cell's highest filled and lowest empty Kohn–Sham levels are given where they lie at the guest, shifted for its images, which can put them outside the gap.", "cells": "The film is modelled by 6 periodic cells, with no surface, which were chosen from 8 for a low energy and a wide gap. First the learned potential PET-MAD-S 1.6 quenched them from the melt at a median rate of about 60 K/ps, with springs to keep hot anions from pairing. r²SCAN, in an earlier build of our DFT code, then aged each by keeping whichever of over 100 local disturbances lowered it, and r²SCAN+rVV10 relaxed it to zero stress. This record uses 2 of them.", "check_against_measurements": "This film and charge haven't been checked. In the method's main check, which it missed, singly charged ions' barriers in SiO₂ and As₂Se₃ were about a quarter too low. Six looser comparisons were from 56% too low to 31% too high, and four disputed or doubtful measurements were missed by factors of 2 to 9.", "known_errors": "Cells' barriers scatter by a median 21% of their mean. A missed chain leaves a barrier too high, and a missed site too low. Searched twice as hard from another seed, 11 barriers under 2.8 eV moved by a mean of 7% (37% at worst). Higher ones are usually too high: 11 moved by a mean of 12% (39% at worst), mostly downwards. The RPA, at r²SCAN's structures, differed from 113 full shells' barriers by a mean of 4%, and VASP's r²SCAN from 14 barriers by 1%. In cells four times as large, 9 barriers at charge +1 moved by a mean of 1.4%, and 3 other saddles weren't found again. Real films have rarer and deeper traps, and other defects, than a few small cells do.", "film_alone": {"atoms_in_a_cell": {"O": 63, "Sn": 21, "Zn": 21}, "density_g_per_cm3": 6.42, "r²SCAN_permittivity_at_Γ_as_a_median_of_three_cells": {"static": 15.03, "optical": 4.12}, "gap_at_Γ_eV": {"r²SCAN": 1.27, "r²SCAN+rVV10": 1.23, "PBEsol": 0.72, "HSE06": 2.41, "DD-PBE0": 3.04}}, "definitions": "A cell's barrier is the highest top on the lowest chain of hops found that takes the guest from its lowest site to a site at least 10 Å away, and counts from the lowest site. The search, in r²SCAN, pulled the guest from the low sites in many directions, ran elastic bands between some of them, converged the saddles that mattered, and relaxed to both sides of each. The other methods were run only at the first site and r²SCAN's one or two highest tops, so they can miss their own highest. It's that atom's own barrier, with no field and no other defect. The charge is the whole cell's, and the barrier has no correction for its images. The film's strain energy is that of its atoms as they stand, with the guest taken away, over the untouched film. Its lasting change compares the last site with the first, each emptied and relaxed. Two of the film's atoms count as bonded up to 0.33 Å over their covalent radii's sum, unless both are Si, Ge, B or P and they share two or more N, O or C neighbours. A bond is listed as broken or made only if their distance also changes by over 0.5 Å, and a metal's contacts with metals, Si or Ge aren't listed.", "this_charge's_mean_energy_over_the_stablest_at_mid-gap_eV": {"r²SCAN": 0.0, "HSE06": 0.0}, "mean_barrier_eV": {"r²SCAN": 2.14, "r²SCAN+rVV10": 2.15, "PBEsol": 2.01, "HSE06": 2.15, "DD-PBE0": 2.15}, "methods_spread_percent_of_r²SCAN's": 7, "methods_agree_on_the_cells'_order": true, "rates": {"about": "log₁₀ of the rate a second of such a move, from each method's mean barrier, with an assumed prefactor of 10¹³ a second, no field, and the film and the charge unchanged. An error of 0.2 eV is 1.5 powers of ten at 400 °C.", "100 °C": {"r²SCAN": -15.9, "r²SCAN+rVV10": -16.0, "PBEsol": -14.1, "HSE06": -16.0, "DD-PBE0": -16.0, "r²SCAN's_slowest_and_fastest_cells": [-16.5, -15.4]}, "400 °C": {"r²SCAN": -3.0, "r²SCAN+rVV10": -3.1, "PBEsol": -2.0, "HSE06": -3.1, "DD-PBE0": -3.1, "r²SCAN's_slowest_and_fastest_cells": [-3.3, -2.8]}}, "by_cell": {"cell 1": {"search": "20 paths that a learned potential proposed, 517 pulls and 37 bands met 144 sites and 57 converged saddles, in 17,270 force calls, of which the last 3,766 gained little or nothing. It had gone on from a lower site that was found after it first ended.", "barrier_eV": {"r²SCAN": 2.1, "r²SCAN+rVV10": 2.1, "PBEsol": 1.94, "HSE06": 2.09, "DD-PBE0": 2.09}, "r²SCAN": {"lowest_site": {"film's_bonds_changed": {"broken": {"Zn–O": 3}, "made": {"Zn–O": 6, "Sn–O": 1}}, "neighbours_Å": "O 2.14, O 2.27, O 2.33, O 2.39, O 2.43, O 2.57", "guest's_Bader_charge_e": 1.35, "cell's_moment_μB": 0, "film's_strain_energy_eV": 3.37, "atoms_within_3.6_Å_of_the_guest_xyz": "O -1.04 1.38 -1.27; O -0.54 -0.57 2.13; O 2.07 0.20 1.05; O -1.57 -1.77 -0.30; O 1.16 -1.83 -1.09; O 1.70 1.22 -1.49; O -0.90 2.19 1.67; O -0.85 -0.86 -2.90; Zn 2.23 -0.47 -2.25; Sn 1.43 -0.39 2.87; Sn -0.58 -2.59 -1.85; Zn 0.39 2.32 -2.31; Zn -0.93 -3.06 1.03; Sn 2.92 1.83 -0.04; Sn -2.29 0.42 -2.58; Sn -1.80 0.84 2.89; O 0.97 -2.97 1.67"}, "highest_top": {"distance_from_the_lowest_site_Å": 1.8, "film's_bonds_changed_since_then": {"broken": {"Sn–O": 1, "Zn–O": 5}, "made": {"Zn–O": 4}}, "neighbours_Å": "O 2.04, O 2.18, O 2.23, O 2.29, O 2.47, O 2.68", "guest's_Bader_charge_e": 1.24, "cell's_moment_μB": 0, "film's_strain_energy_eV": 3.36, "atoms_within_3.6_Å_of_the_guest_xyz": "O -1.86 -0.77 -0.36; O 1.55 -0.39 -1.48; O -0.96 0.43 1.97; O 1.58 1.29 1.04; O -1.12 2.18 -0.27; O 1.90 -1.56 1.07; Zn -1.31 -2.29 0.48; Zn 0.41 0.78 -2.55; Sn 2.93 0.04 0.03; Zn -2.49 1.42 1.04; Sn 0.64 3.05 0.12; O 1.14 2.43 -1.77; Sn 0.57 1.37 2.90; O -1.77 0.62 -2.76; O -0.82 -2.35 2.28"}, "hops": [{"top_eV": 2.1, "neighbours_at_the_top_Å": "O 2.04, O 2.18, O 2.23, O 2.29, O 2.47, O 2.68", "next_site_eV": 1.24, "neighbours_there_Å": "O 2.09, O 2.13, O 2.17, O 2.31, Zn 2.54, O 2.55", "guest_moves_Å": 3.3, "film's_largest_move_Å": 4.1, "lesser_sites_passed": 4}, {"top_eV": 1.87, "neighbours_at_the_top_Å": "O 2.05, O 2.11, O 2.18, O 2.40, O 2.60, Zn 2.82, Zn 2.89", "next_site_eV": 0.23, "neighbours_there_Å": "O 2.08, O 2.13, O 2.26, O 2.28, O 2.66", "guest_moves_Å": 2.9, "film's_largest_move_Å": 3.2, "lesser_sites_passed": 2}, {"top_eV": 1.94, "neighbours_at_the_top_Å": "O 2.09, O 2.12, O 2.21, O 2.36, Zn 3.13", "next_site_eV": 0.74, "neighbours_there_Å": "O 2.12, O 2.22, O 2.23, O 2.37, O 2.49, Zn 2.73", "guest_moves_Å": 2.3, "film's_largest_move_Å": 3.1, "lesser_sites_passed": 1}, {"top_eV": 1.81, "neighbours_at_the_top_Å": "O 2.12, O 2.12, O 2.22, O 2.54, Zn 2.56", "next_site_eV": 0.24, "neighbours_there_Å": "O 2.20, O 2.22, O 2.30, O 2.38, O 2.43, O 2.69", "guest_moves_Å": 5.9, "film's_largest_move_Å": 2.3, "lesser_sites_passed": 3}, {"top_eV": 1.84, "neighbours_at_the_top_Å": "O 2.02, O 2.07, O 2.12", "next_site_eV": 0.78, "neighbours_there_Å": "O 2.19, O 2.20, O 2.20, O 2.36, O 2.45, O 2.63, Zn 2.78", "guest_moves_Å": 2.9, "film's_largest_move_Å": 2.6, "lesser_sites_passed": 4}, {"top_eV": 1.73, "neighbours_at_the_top_Å": "O 2.06, O 2.10, O 2.17, O 2.65, Zn 2.68", "next_site_eV": 0.87, "neighbours_there_Å": "O 2.14, O 2.17, O 2.28, O 2.34, O 2.40", "guest_moves_Å": 3.4, "film's_largest_move_Å": 2.8, "lesser_sites_passed": 6}], "film's_bonds_changed_at_the_end": {"broken": {"Zn–O": 10, "Sn–O": 1}, "made": {"Zn–O": 8}}, "lasting_change_in_the_film_eV": -0.33}}, "cell 2": {"search": "9 paths that a learned potential proposed, 185 pulls and 11 bands met 106 sites and 28 converged saddles, in 8,346 force calls, of which the last 3,682 gained little or nothing.", "barrier_eV": {"r²SCAN": 2.18, "r²SCAN+rVV10": 2.2, "PBEsol": 2.08, "HSE06": 2.21, "DD-PBE0": 2.22}, "r²SCAN": {"lowest_site": {"film's_bonds_changed": {"broken": {"Sn–O": 1}, "made": {"Sn–O": 2}}, "neighbours_Å": "O 2.30, O 2.31, O 2.37, O 2.45, O 2.47, O 2.50, O 2.53", "guest's_Bader_charge_e": 1.34, "cell's_moment_μB": 0, "film's_strain_energy_eV": 1.99, "atoms_within_3.6_Å_of_the_guest_xyz": "O -0.12 2.30 -0.12; O -0.98 -2.03 -0.50; O -1.94 -0.49 1.27; O 0.74 0.81 -2.20; O 0.85 0.98 2.10; O 2.42 0.52 -0.31; O 1.07 -1.72 1.51; O -2.23 0.41 -1.52; Zn -0.79 -2.29 1.52; Sn 1.85 2.23 0.83; Sn -2.86 -1.22 -0.46; Zn -1.04 0.15 -3.10; O 1.99 -2.21 -1.49; Sn 2.46 -0.28 -2.29; Zn 0.03 -2.62 -2.18; Sn 0.48 2.79 -2.01"}, "highest_top": {"distance_from_the_lowest_site_Å": 3.9, "film's_bonds_changed_since_then": {"broken": {"Zn–O": 5}, "made": {"Zn–O": 3}}, "neighbours_Å": "O 2.10, O 2.10, O 2.18, O 2.24, O 2.50", "guest's_Bader_charge_e": 1.29, "cell's_moment_μB": 0, "highest_filled_level": {"over_the_film's_valence_edge_eV": -0.36, "share_on_the_guest": 0.08}, "film's_strain_energy_eV": 3.95, "atoms_within_3.6_Å_of_the_guest_xyz": "O -0.49 1.96 0.58; O 0.56 -2.01 0.30; O 1.77 0.39 1.21; O -1.58 -1.30 -0.91; O -1.46 -0.27 2.02; Sn 0.17 -2.38 -1.60; Zn -1.54 -2.41 0.67; Sn -2.28 1.50 1.57; O 2.55 -0.29 -1.84; Sn 1.31 2.26 1.84; Zn 2.75 1.36 -0.92; O 0.45 2.20 -2.30; O 0.16 -1.04 -3.08; Sn -1.19 2.91 -1.21; O -2.46 1.53 -1.94; O 2.20 2.80 0.11"}, "hops": [{"top_eV": 1.85, "neighbours_at_the_top_Å": "O 2.10, O 2.14, O 2.17, O 2.38, O 2.64, Zn 3.02", "next_site_eV": 1.64, "neighbours_there_Å": "O 2.08, O 2.10, O 2.22, O 2.33, O 2.37", "guest_moves_Å": 2.8, "film's_largest_move_Å": 3.3, "lesser_sites_passed": 1}, {"top_eV": 2.18, "neighbours_at_the_top_Å": "O 2.10, O 2.10, O 2.18, O 2.24, O 2.50", "next_site_eV": 1.1, "neighbours_there_Å": "O 2.22, O 2.27, O 2.28, O 2.31, O 2.41, O 2.42", "guest_moves_Å": 2.4, "film's_largest_move_Å": 3.7, "lesser_sites_passed": 2}, {"top_eV": 2.01, "neighbours_at_the_top_Å": "O 2.17, O 2.18, O 2.23, O 2.25, O 2.50, Zn 2.75", "next_site_eV": 1.72, "neighbours_there_Å": "O 2.15, O 2.17, O 2.30, O 2.34, O 2.46, Zn 2.66", "guest_moves_Å": 2.8, "film's_largest_move_Å": 1.8}, {"top_eV": 2.01, "neighbours_at_the_top_Å": "O 2.13, O 2.15, O 2.26, O 2.37, O 2.54, Zn 2.69", "next_site_eV": 1.43, "neighbours_there_Å": "O 2.08, O 2.18, O 2.19, O 2.38", "guest_moves_Å": 0.4, "film's_largest_move_Å": 2.2}, {"top_eV": 2.18, "neighbours_at_the_top_Å": "O 2.08, O 2.15, O 2.17, O 2.37", "next_site_eV": 0.19, "neighbours_there_Å": "O 2.15, O 2.23, O 2.36, O 2.38, O 2.52", "guest_moves_Å": 4.1, "film's_largest_move_Å": 2.3, "lesser_sites_passed": 5}, {"top_eV": 1.57, "neighbours_at_the_top_Å": "O 2.13, O 2.15, O 2.32, O 2.50, Zn 2.65", "next_site_eV": 1.51, "neighbours_there_Å": "O 2.13, O 2.20, O 2.26, O 2.44, O 2.48, Zn 2.59", "guest_moves_Å": 3.7, "film's_largest_move_Å": 1.3}], "film's_bonds_changed_at_the_end": {"broken": {"Zn–O": 2}, "made": {"Zn–O": 2}}, "lasting_change_in_the_film_eV": 0.18}}}, "doubts": ["Some of these results are doubtful; see the notes after them."], "notes_on_the_results": {"doubts": ["In cell 2 the guest leaves the film damaged, so a lower way probably exists, which may be a collective one."]}, "run_times": ["further relaxations at one charge, in r²SCAN at the searches' cutoff, in our DFT code, 2 runs (106 atoms): 63 to 66 s each on one H100.", "a stretch of the search for hops, in r²SCAN at the searches' cutoff, in our DFT code, 6 runs (106 atoms): 298 to 499 s each on one H100.", "searches for saddles and their ends with a learned potential, and not DFT, 6 runs (106 atoms): 173 to 577 s each on one shared H100.", "saddles from proposed paths, in r²SCAN at the searches' cutoff, in our DFT code, 3 runs (106 atoms): 101 to 161 s each on one H100.", "bands that could complete a lower chain, in r²SCAN at the searches' cutoff, in our DFT code, 2 runs (106 atoms): 40 to 41 s each on one H100.", "relaxations of the film with the guest taken out, in r²SCAN at the searches' cutoff, in our DFT code, 3 runs (105 atoms): 291 to 419 s each on 4 vCPUs (AMD EPYC 9755).", "single points in r²SCAN, with the search for lower states, in our DFT code, 9 runs (105 to 106 atoms): 60 to 419 s each on 8 vCPUs (AMD EPYC 9755).", "single points in r²SCAN, then r²SCAN+rVV10, then PBEsol, with the search for lower states, in our DFT code, 6 runs (106 atoms): 116 to 235 s each on 8 vCPUs (AMD EPYC 9755).", "single points in HSE06, then DD-PBE0, with the search for lower states, in our DFT code, 6 runs (106 atoms): 29 to 32 s each on one H100."]}